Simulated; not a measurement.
{"formula": "PdZnIn", "space_group": "I4/mmm", "property": "optical response and colour of a metal", "method": {"name": "r²SCAN", "program": "dft", "known_error": "In our tests on 21 metals, its reflectance near 633 nm missed the measured one by 4 percentage points in the median, but by 19 to 28 in copper, TiN and AuAl₂, and in an earlier test by 38 in VN."}, "notes": ["The spectrum is that of independent particles, without local fields or spin–orbit coupling. The free electrons' damping isn't calculated, but taken as 0.1 eV. The transitions between bands are smeared by 0.1 eV, and their lifetimes, which would smooth peaks and dips, are left out.", "A reflectance is a flat surface's at normal incidence, and the colour is that of its mirror reflection in daylight. They and ε are means over polarisations. The film is free-standing and has that mean ε, and the sunlight is AM1.5G. The sphere is far smaller than the wavelength, and a value for a range is a mean over photon energy. The dip is the lowest clear local minimum from 390 to 750 nm, and its place is only rough.", "The lowest plasmon is taken as the first energy at which ε₁ rises through zero with an ε₂ under 2, or under 5 if that zero is sharp. The strongest peak of energy loss can lie far higher. Over 8 eV ε₁ often grazes zero, so the plasmon can be many eV wide, and another zero could have counted. Its energy hasn't been tested against measurement."], "structure": {"cell": {"a": 3.159, "c": 21.071}, "sites": [["Pd", "4e", 0, 0, 0.1497], ["Zn", "4e", 0, 0, 0.2838], ["In", "4e", 0, 0, 0.432]], "relaxed_in": "r²SCAN", "starting_structure": "a calculated one from the Alexandria database"}, "values": {"unscreened_plasma_energy_of_free_electrons_eV": 7.1, "polarisation_of_plasmon_and_onset": "none, as they are those of the mean ε", "lowest_plasmon_eV": 12.34, "interband_onset_eV": null, "reflectance_percent": {"450 nm": 46, "550 nm": 54, "633 nm": 73, "650 nm": 75}, "permittivity_at_633_nm": {"ε1": -11, "ε2": 8.0}, "dip_in_reflectance": {"wavelength_nm": 460, "reflectance_percent": 46}, "interband_ε2": {"0.5 eV": 57, "0.75 eV": 32, "1 eV": 27, "1.25 eV": 22, "1.5 eV": 15, "2 eV": 7.1, "3 eV": 11, "5 eV": 5.7}, "plasmonic_quality_−ε1/ε2_at_633_nm": 1.4, "colour_CIELAB": {"L*": 81, "a*": 10, "b*": 11, "C*": 15}, "sunlight_absorbed_by_an_opaque_piece_percent": 28, "daylight_through_a_10_nm_film_percent": 43, "width_of_hyperbolic_range_eV": 0.0, "absorption_of_a_small_sphere_in_water_um2_per_um3": {"400 to 700 nm": 24, "700 to 1350 nm": 2.8}, "mean_interband_ε2_from_800_to_2500_nm": 28}, "ground_state": {"method": "r²SCAN", "program": "dft", "energy_above_hull_meV_per_atom": 70, "magnetic_order": "none"}, "notes_on_the_results": {"notes": ["The free electrons' plasma energy is 7.10 eV (7.1 across c and 7.2 along c). With the transitions between bands, the lowest plasmon lies at 12.34 eV, where the mean ε₁ rises through zero and ε₂, with the free electrons' part, is 1.1.", "Up to 8 eV, the mean ε₂ of the transitions between bands has a local peak of 11 at 3.0 eV. It is already over 1 at 0.3 eV, the lowest energy that is looked at, so no onset is given. A clear window, in which it stays under 1 just above the plasmon, is looked for only where the plasmon lies under 5 eV.", "The absorption of a small sphere of it in water has no strong, clear peak between 0.5 and 5 eV, but rises to 81 μm² per μm³ by 5 eV. The sphere's plasmon needs ε₁ near −3.5 and a small ε₂.", "The remaining notes are on the crystal's structure and ground state.", "Another structure of this formula, one from Alexandria in space group Cmcm, lies 42 meV per atom below the crystal."]}, "run_times": {"this_property": ["r²SCAN single point with independent-particle optics (6 atoms, 675 k-points, 87 bands, k·p interpolation between the k-points): 2.0 min on 4 vCPUs (Intel Xeon)."]}}